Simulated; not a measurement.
{"formula": "C2H6BF4N5", "space_group": "P-1", "property": "electric field gradients and quadrupole couplings", "method": {"name": "r²SCAN+rVV10", "program": "dft", "known_error": "In our tests on 74 crystals, 83 quadrupole couplings of various elements lay typically 10% from the measured ones, and within 25% four times in five, though small ones can be far off."}, "notes": ["The gradients are for atoms at rest. Vzz is the tensor's principal value of largest size. A coupling is the size of eQVzz/h, for the isotope's tabulated quadrupole moment Q (Stone, IAEA, INDC(NDS)-0833, 2021). A site's number counts its element's sites in the structure's order.", "Our tests had no ²H, and no ¹⁴N in a molecule. Where water or a CH₃, NH₃ or NH₄ group turns, a measured coupling is an average, and can be far smaller.", "The remaining notes are on the crystal's structure and ground state.", "In a crystal of molecules, the gap in r²SCAN+rVV10 was typically 35 to 45% narrower than by G₀W₀ in our tests."], "caution": "Some of these results are doubtful; see the notes after them.", "structure": {"cell": {"a": 5.122, "b": 7.388, "c": 8.864, "alpha": 104.73, "beta": 83.32, "gamma": 96.2}, "sites": [["C", "2i", 0.002, 0.3926, 0.1866], ["C", "2i", 0.2149, 0.5651, 0.382], ["H", "2i", 0.0781, 0.3232, 0.7139], ["H", "2i", 0.1894, 0.8014, 0.9737], ["H", "2i", 0.2026, 0.1572, 0.1831], ["H", "2i", 0.2463, 0.8422, 0.4914], ["H", "2i", 0.2943, 0.5777, 0.9334], ["H", "2i", 0.4373, 0.7005, 0.5546], ["B", "2i", 0.383, 0.131, 0.8102], ["N", "2i", 0.0264, 0.5662, 0.2837], ["N", "2i", 0.1546, 0.6621, 0.9288], ["N", "2i", 0.1731, 0.2945, 0.2263], ["N", "2i", 0.2788, 0.7127, 0.4986], ["N", "2i", 0.3086, 0.3995, 0.3501], ["F", "2i", 0.2355, 0.0459, 0.9205], ["F", "2i", 0.2382, 0.1076, 0.68], ["F", "2i", 0.3767, 0.9492, 0.2363], ["F", "2i", 0.4287, 0.3244, 0.8772]], "relaxed_in": "r²SCAN+rVV10", "starting_structure": "a calculated one from the Materials Project"}, "values": {"sites": {"C1": {"Vzz_1e21_V_per_m2": 1.09, "asymmetry": 0.93}, "C2": {"Vzz_1e21_V_per_m2": -1.8, "asymmetry": 0.17}, "H1": {"Vzz_1e21_V_per_m2": 3.14, "asymmetry": 0.18, "isotope": "2H", "quadrupole_coupling_size_MHz": 0.217, "highest_NQR_line_MHz": 0.173}, "H2": {"Vzz_1e21_V_per_m2": 3.56, "asymmetry": 0.18, "isotope": "2H", "quadrupole_coupling_size_MHz": 0.246, "highest_NQR_line_MHz": 0.196}, "H3": {"Vzz_1e21_V_per_m2": 3.46, "asymmetry": 0.17, "isotope": "2H", "quadrupole_coupling_size_MHz": 0.239, "highest_NQR_line_MHz": 0.19}, "H4": {"Vzz_1e21_V_per_m2": 3.72, "asymmetry": 0.17, "isotope": "2H", "quadrupole_coupling_size_MHz": 0.257, "highest_NQR_line_MHz": 0.204}, "H5": {"Vzz_1e21_V_per_m2": 3.55, "asymmetry": 0.17, "isotope": "2H", "quadrupole_coupling_size_MHz": 0.245, "highest_NQR_line_MHz": 0.194}, "H6": {"Vzz_1e21_V_per_m2": 3.0, "asymmetry": 0.2, "isotope": "2H", "quadrupole_coupling_size_MHz": 0.208, "highest_NQR_line_MHz": 0.166}, "B": {"Vzz_1e21_V_per_m2": -0.09, "asymmetry": 0.82, "Vzz_axis": "towards a neighbouring F", "isotope": "11B", "quadrupole_coupling_size_MHz": 0.089, "highest_NQR_line_MHz": 0.049}, "N1": {"Vzz_1e21_V_per_m2": -7.42, "asymmetry": 0.34, "isotope": "14N", "quadrupole_coupling_size_MHz": 3.67, "highest_NQR_line_MHz": 3.06}, "N2": {"Vzz_1e21_V_per_m2": -8.73, "asymmetry": 0.41, "isotope": "14N", "quadrupole_coupling_size_MHz": 4.32, "highest_NQR_line_MHz": 3.68}, "N3": {"Vzz_1e21_V_per_m2": -9.01, "asymmetry": 0.58, "isotope": "14N", "quadrupole_coupling_size_MHz": 4.45, "highest_NQR_line_MHz": 3.99}, "N4": {"Vzz_1e21_V_per_m2": -8.92, "asymmetry": 0.4, "isotope": "14N", "quadrupole_coupling_size_MHz": 4.41, "highest_NQR_line_MHz": 3.75}, "N5": {"Vzz_1e21_V_per_m2": 10.1, "asymmetry": 0.16, "isotope": "14N", "quadrupole_coupling_size_MHz": 5.01, "highest_NQR_line_MHz": 3.96}, "F1": {"Vzz_1e21_V_per_m2": 14.4, "asymmetry": 0.01}, "F2": {"Vzz_1e21_V_per_m2": 14.0, "asymmetry": 0.21}, "F3": {"Vzz_1e21_V_per_m2": 14.3, "asymmetry": 0.04}, "F4": {"Vzz_1e21_V_per_m2": 14.6, "asymmetry": 0.07}}}, "ground_state": {"method": "r²SCAN+rVV10", "program": "dft", "energy_above_hull_meV_per_atom": 81, "magnetic_order": "none"}, "notes_on_the_results": {"notes": ["By Löwdin's projections, B's p orbital along the axis of Vzz holds 0.51 electrons, and the two across it 0.51 each on average. These counts move charge from anions to cations, so they compare only between sites with like neighbours, and to about 0.03 electron. In our tests an imbalance of under 0.2 electron followed the gradient poorly.", "Where the asymmetry is near 1, Vzz's sign and axis say little."]}, "run_times": {"this_property": ["r²SCAN+rVV10 single point with electric field gradients (36 atoms, 120 k-points): 24 s on 16 vCPUs (Intel Xeon).", "r²SCAN+rVV10 single point (36 atoms, 120 k-points): 34 s on 16 vCPUs (Intel Xeon).", "Together these used 15 vCPU-minutes."]}}